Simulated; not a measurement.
{"formula": "AgBi3O6", "space_group": "P2/m", "property": "surface energy and band edges", "of": {"face": "(1 0 0)", "terminations": ["Bi, with 2 O at 0.45 Å beneath it as cut", "2 O, with AgBi at 0.31 Å beneath it as cut"]}, "method": {"name": "r²SCAN on a slab", "program": "dft"}, "notes": ["The cut breaks 15.2 Bi–O (2.31 to 2.64 Å) bonds per nm², for the two new faces together.", "The slab's two sides differ, so its energy and stress are their means, and any pair of numbers is in the order of the terminations.", "The slab is bare and stoichiometric. A learned potential (PET-OMat) chose its cut.", "The values leave out spin–orbit coupling.", "The remaining notes are on the crystal's structure and ground state.", "r²SCAN puts Cu's and Ag's filled d levels too high, so such a compound's gap is typically 0.8 to 1.5 eV too narrow, and can close."], "caution": "Some of these results are doubtful; see the notes after them.", "structure": {"cell": {"a": 3.955, "b": 5.677, "c": 6.953, "beta": 101.26}, "sites": [["Ag", "1a", 0, 0, 0], ["Bi", "1c", 0, 0, 0.5], ["Bi", "2n", 0.3827, 0.5, 0.2371], ["O", "2l", 0.5, 0.2672, 0.5], ["O", "4o", 0.0799, 0.243, 0.8051]], "relaxed_in": "r²SCAN", "starting_structure": "a calculated one, made by putting other elements into a structure from the Materials Project or the Crystallography Open Database and relaxing it with the learned potential PET-OMat", "slab": {"atoms": 50, "thickness_A": 19.4, "surface_cell": {"a": 5.68, "b": 6.95, "gamma": 90.0}}}, "values": {"mean_surface_energy_J_per_m2": null, "ionisation_energy_eV": null, "electron_affinity_eV": null}, "ground_state": {"method": "r²SCAN", "program": "dft", "energy_above_hull_meV_per_atom": 49, "magnetic_order": "none"}, "notes_on_the_results": {"notes": ["As cut, the slab has an electric field inside, from a polar cut or from charge that passes between its sides, and it wasn't relaxed. Another termination of this face needn't have one. Such a field tilts a slab's levels, and makes its energy depend on its thickness. So its figures are unreliable, and none is given as a value.", "The remaining notes are on the crystal's structure and ground state.", "The crystal's relaxation began in space group P-1 with 10 atoms in the primitive cell, and ended within 0.03 Å of the higher symmetry of space group P2/m.", "Another structure of this formula, one from Alexandria in space group P2_1/c, lies 11 meV per atom below the crystal."], "on_the_method": {"known_error": "None applies, since it gives no value."}}, "run_times": {"this_property": ["The learned potential PET-OMat, first guess at the structure, which DFT may not use (10 atoms): 9 s on 4 vCPUs (Intel Xeon).", "The learned potential PET-OMat, screening and relaxations of candidate slabs, 3 runs (at most 128 atoms): from 78 s (1 face) to 10 min (13 faces) on 16 vCPUs, summing to 13 min.", "r²SCAN relaxation in a fixed cell (40 atoms, 16 k-points, cell with vacuum, 8 steps): 41 s on 16 vCPUs (AMD EPYC).", "r²SCAN single point (40 atoms, 25 k-points, cell with vacuum): 28 s on 16 vCPUs (AMD EPYC).", "r²SCAN single point, 2 runs: 20 s (10 atoms, 275 k-points) and 25 s (20 atoms, 120 k-points) on 4 vCPUs (Intel Xeon).", "r²SCAN relaxation in a fixed cell, 5 runs (cell with vacuum): from 77 s (60 atoms, 16 k-points, 6 steps) to 3.2 min (100 atoms, 8 k-points, 7 steps) on 16 vCPUs (Intel Xeon), summing to 11 min.", "r²SCAN single point, 12 runs: from 18 s (20 atoms, 135 k-points) to 2.4 min (50 atoms, 80 k-points, cell with vacuum) on 16 vCPUs (Intel Xeon), summing to 12 min.", "r²SCAN single point (10 atoms, 225 k-points): 12 s on 4 vCPUs (Intel Xeon).", "r²SCAN single point with band energies, 3 runs (cell with vacuum): from 66 s (60 atoms, 25 k-points, bands at 20 k-points) to 3.0 min (100 atoms, 12 k-points, bands at 14 k-points) on 16 vCPUs, summing to 6.1 min.", "r²SCAN single point with band energies, 2 runs (10 atoms, bands at 1 k-point): 8 s (112 k-points) and 9 s (140 k-points) on 4 vCPUs (Intel Xeon).", "HSE06 single point with band energies (10 atoms, 112 k-points, bands at 6 k-points): 34 s on 16 vCPUs (Intel Xeon).", "HSE06 single point, 3 runs (cell with vacuum): from 3.1 min (40 atoms, 9 k-points) to 5.5 min (60 atoms, 6 k-points) on 16 vCPUs (Intel Xeon), summing to 13 min.", "Together these used 15 vCPU-hours.", "These runs were for 4 cuts of its faces together."]}}